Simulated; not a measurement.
{"formula": "Ba2Pt6ZnSi", "space_group": "R-3m", "property": "orbital make-up of the electronic states", "method": {"name": "r²SCAN, with Löwdin's projections of the states", "program": "our DFT code", "known_error": "In our tests on 61 crystals, our DFT code and VASP agreed within 0.05 eV on a centre and 1 point on a share nine times in ten, but another choice of orbitals often changes a share by 10 to 60% of itself, and typically moves a centre by 0.1 eV, or by 0.3 for an early metal's d and 0.7 for a metal's p."}, "notes": ["Our DFT code projects the states on free atoms' orbitals, made orthogonal by Löwdin's method, and our own script averages over energy, so counts and shares are approximate.", "A shell's centre is the mean energy of the middle 80% of its filled states, over all its element's atoms, and its marks are the means around their 10% and 90% points. Its count includes its share of the bonds, so a formally empty shell has one too.", "In our tests against measurement (in arXiv:1505.05245 and arXiv:2007.11150), r²SCAN put the d states of Zn and Cd 1.6 to 3.2 eV too high.", "Energies are from the Fermi level, and states are counted down to −12 eV, or −17 for Ba 5p, Zn 3d and Si 3p. A shell may have gaps between its marks, so its centre is a mean and needn't be a level. Weight in a distant band can pull a mark far out, and the centre too.", "Densities of states are of both spins, and are converged to about 5%, except beside narrow peaks and in dips. Those at the Fermi level are averaged over about 0.1 eV, so beside a steep edge they take in its tail.", "The rest of the states lies in shells that aren't named, such as most elements' outer s, or in no orbital, as between the atoms. Most metals' empty p shells aren't projected on, so their neighbours' counts and shares take in part of that weight.", "The empty d shell of Ba is projected on for the shares, and not for the counts.", "The d shell of Ba is wide enough to take in part of the neighbours' states, so its weight at the Fermi level can be too high.", "These states are calculated without spin–orbit coupling, which would split Ba 5p and Pt 5d."], "values": {"filled_shells": {"Ba 5p": {"electrons_per_atom": 6.0, "centre_eV": -13.46, "lower_mark_eV": -13.7, "upper_mark_eV": -13.0}, "Pt 5d": {"electrons_per_atom": 9.2, "centre_eV": -3.02, "lower_mark_eV": -5.2, "upper_mark_eV": -1.3}, "Zn 3d": {"electrons_per_atom": 10.0, "centre_eV": -6.98, "lower_mark_eV": -7.4, "upper_mark_eV": -6.1}, "Si 3p": {"electrons_per_atom": 2.9, "centre_eV": -4.33, "lower_mark_eV": -7.1, "upper_mark_eV": -0.9}}, "states_at_the_fermi_level_per_eV_per_atom": 0.2, "mean_states_per_eV_per_atom_in_ranges_from_the_fermi_level": {"−1.5 to 0 eV": 0.72, "−0.3 to 0 eV": 0.32, "0 to 0.3 eV": 0.19, "0 to 1.5 eV": 0.37}, "shares_at_the_fermi_level_percent": {"Pt 5d": 52, "Ba 5d": 13, "Si 3p": 11, "the rest": 24}, "states_at_the_fermi_level_per_eV_per_atom_of_its_element": {"Ba 5d": 0.13, "Pt 5d": 0.17, "Zn 3d": 0.008, "Si 3p": 0.21}}, "structure": {"cell": {"a": 6.586, "c": 17.114}, "sites": [["Ba", "6c", 0, 0, 0.2919], ["Pt", "18h", 0.1356, 0.8644, 0.1206], ["Zn", "3a", 0, 0, 0], ["Si", "3b", 0, 0, 0.5]], "relaxed_in": "r²SCAN", "starting_structure": "a calculated one from the Alexandria database"}, "ground_state": {"method": "r²SCAN", "program": "our DFT code", "energy_above_hull_meV_per_atom": 47, "magnetic_order": "none"}, "notes_on_the_results": {"notes": ["Within 1.5 eV of the Fermi level the density of states, per eV and atom and averaged over about 0.1 eV, is highest (1.98) at −1.45 eV. Within 1.5 eV of the Fermi level it is lowest (0.17) at +0.10 eV."]}, "run_times": {"this_property": ["Our DFT code, r²SCAN single point with density of states, 2 runs (10 atoms, 7×7×7 k-mesh, 12×12×12 k-mesh for the density of states): 22 to 27 s each on 16 vCPUs (AMD EPYC).", "Of these, the runs added for the analysis of the shells (methods run: r²SCAN) used 5.9 vCPU-minutes.", "Of these, the runs added for the analysis of the Fermi level (methods run: r²SCAN) used 7.2 vCPU-minutes.", "A calculation may also rest on runs that weren't added for it."]}}